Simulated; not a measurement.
{"formula": "C15H11ClN4", "space_group": "P-1", "property": "Bader charges", "method": {"name": "r²SCAN+rVV10, with Bader's analysis of the density", "program": "our DFT code", "known_error": "In our tests on over 100 crystals, our DFT code's and VASP's mean charges of an element differed by 0.01 e in the median, and by about 0.3 e at most, in perchlorates, where our DFT code's match a calculation with all the electrons."}, "notes": ["Sites are numbered by element in the order of the structure's list, and are given only where an element's atoms differ by 0.05 e or more.", "A Bader charge is not an oxidation state: in a salt it's usually smaller, and in an alloy it also counts how the atoms share the space.", "Our own script averages the atoms' charges, and gives any maximum of the density on a bond between two like atoms of a non-metal or metalloid to those atoms.", "The remaining notes are on the crystal's structure and ground state.", "In a crystal of molecules, the gap in r²SCAN+rVV10 was typically 35 to 45% narrower than by G₀W₀ in our tests."], "structure": {"cell": {"a": 6.631, "b": 7.132, "c": 13.776, "alpha": 78.08, "beta": 76.58, "gamma": 75.14}, "sites": [["C", "2i", 0.0016, 0.0608, 0.1641], ["C", "2i", 0.0098, 0.5508, 0.1734], ["C", "2i", 0.1066, 0.2583, 0.9778], ["C", "2i", 0.1054, 0.7639, 0.981], ["C", "2i", 0.1506, 0.3664, 0.8803], ["C", "2i", 0.2132, 0.0876, 0.1225], ["C", "2i", 0.2187, 0.5748, 0.1327], ["C", "2i", 0.2271, 0.7862, 0.5926], ["C", "2i", 0.2582, 0.8427, 0.489], ["C", "2i", 0.2663, 0.68, 0.0379], ["C", "2i", 0.3671, 0.2733, 0.5221], ["C", "2i", 0.3954, 0.3299, 0.4181], ["C", "2i", 0.4007, 0.7003, 0.6396], ["C", "2i", 0.4615, 0.8146, 0.4285], ["C", "2i", 0.4916, 0.8814, 0.3204], ["H", "2i", 0.0253, 0.5326, 0.752], ["H", "2i", 0.0322, 0.0234, 0.7612], ["H", "2i", 0.0672, 0.8132, 0.6369], ["H", "2i", 0.1252, 0.9119, 0.4518], ["H", "2i", 0.2577, 0.3949, 0.3834], ["H", "2i", 0.3127, 0.3828, 0.8503], ["H", "2i", 0.3431, 0.508, 0.1763], ["H", "2i", 0.3474, 0.118, 0.7216], ["H", "2i", 0.3777, 0.6607, 0.7212], ["H", "2i", 0.426, 0.702, 0.0064], ["H", "2i", 0.478, 0.961, 0.8571], ["N", "2i", 0.1524, 0.868, 0.8867], ["N", "2i", 0.265, 0.1804, 0.0305], ["N", "2i", 0.331, 0.944, 0.2755], ["N", "2i", 0.3731, 0.0165, 0.1766], ["Cl", "2i", 0.1097, 0.3099, 0.5916]], "relaxed_in": "r²SCAN+rVV10", "starting_structure": "a measured one from the Crystallography Open Database"}, "values": {"mean_charges_e": {"C": 0.22, "H": 0.1, "N": -1.05, "Cl": -0.26}, "charges_of_unlike_sites_e": {"C1": 0.65, "C2": -0.04, "C3": 0.54, "C4": 0.47, "C5": -0.03, "C6": 1.12, "C7": -0.03, "C8": -0.03, "C9": -0.02, "C10": -0.04, "C11": 0.04, "C12": 0.02, "C13": -0.03, "C14": 0.04, "C15": 0.64, "H1": 0.05, "H2": 0.1, "H3": 0.05, "H4": 0.08, "H5": 0.07, "H6": 0.05, "H7": 0.03, "H8": 0.07, "H9": 0.05, "H10": 0.12, "H11": 0.47, "N1": -1.29, "N2": -1.29, "N3": -0.77, "N4": -0.85}, "mean_basin_volumes_Å3": {"C": 9.8, "H": 6.1, "N": 14.7, "Cl": 27.3}}, "ground_state": {"method": "r²SCAN+rVV10", "program": "our DFT code", "energy_above_hull_meV_per_atom": 283, "magnetic_order": "none"}, "run_times": {"this_property": ["Our DFT code, r²SCAN+rVV10 single point with Bader charges (62 atoms, 72 k-points): 33 s on 16 vCPUs (AMD EPYC)."]}}